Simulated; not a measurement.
{"formula": "Mg2VRh3", "space_group": "Cmmm", "property": "relaxed structure and formation energy", "method": {"name": "r²SCAN", "program": "dft", "known_error": "On alloys and other crystals with few anions or none in our tests, it missed measured formation enthalpies by 0.05 eV per atom and volumes by 1.5% on average. Its competing phases and elements may have used any of our builds. Put on one zero, their energies agreed within 0.13 meV per atom in nine of ten, but about one magnetic run in fifty ended in another state."}, "notes": ["A learned potential took the relaxation's first steps, and DFT finished it. No distortion of lower symmetry was looked for, except any that an order of spins or orbitals brings, so the crystal may be unstable against one.", "The hull is built from a list of measured and predicted phases of these elements, in the same method. Most of those were relaxed by a learned potential and then loosely by DFT, which in a few left the potential's cell as it was.", "In our tests the cohesive energies of 22 transition metals missed by 0.4 eV per atom on average, and a compound carries its elements' errors in proportion.", "The states at the Fermi level are averaged over about 0.1 eV.", "A label such as Mg1 counts that element's sites, in the structure's order.", "The formation energy is relative to hcp Mg, bcc V and fcc Rh."], "caution": "Some of these results are doubtful; see the notes after them.", "structure": {"cell": {"a": 4.309, "b": 12.917, "c": 6.162}, "sites": [["Mg", "2a", 0, 0, 0], ["Mg", "2d", 0, 0, 0.5], ["Mg", "4i", 0, 0.3332, 0], ["V", "4j", 0, 0.3387, 0.5], ["Rh", "4l", 0, 0.5, 0.2605], ["Rh", "8n", 0, 0.1719, 0.2706]], "relaxed_in": "r²SCAN", "before_relaxation": {"source": "a guess, made by putting other elements into another crystal's structure, and relaxing or resizing it with learned potentials", "space_group": "Cmmm", "cell": {"a": 4.31, "b": 12.894, "c": 6.143}, "sites": [["Mg", "2a", 0, 0, 0], ["Mg", "2d", 0, 0, 0.5], ["Mg", "4i", 0, 0.3333, 0], ["V", "4j", 0, 0.338, 0.5], ["Rh", "4l", 0, 0.5, 0.2615], ["Rh", "8n", 0, 0.1712, 0.2679]]}}, "values": {"formation_energy_eV_per_atom": -0.553, "energy_above_hull_meV_per_atom": 0, "cohesive_energy_eV_per_atom": 4.62, "band_gap_eV": 0.0, "states_at_fermi_level_per_eV_per_atom": 0.29, "unenhanced_sommerfeld_coefficient_mJ_per_K2_per_mol_of_atoms": 0.68, "density_g_per_cm3": 7.91, "volume_Å3_per_atom": 14.29, "magnetic_order": "none", "dimensions_of_bonding": 3, "is_polar": false, "nearest_neighbours_Å": {"V–Rh": 2.55, "Mg–Rh": 2.61}, "neighbours": {"Mg1": "8 Rh (4 at 2.69 and 4 at 2.78 Å) and 6 Mg (4 at 3.05 and 2 at 3.08 Å)", "Mg2": "8 Rh (4 at 2.61 and 4 at 2.63 Å), 4 V at 3.00 Å and 2 Mg at 3.08 Å", "Mg3": "8 Rh (2 at 2.67, 2 at 2.69 and 4 at 2.72 Å), 4 Mg (2 at 3.04 and 2 at 3.05 Å) and 2 V at 3.08 Å", "V": "8 Rh (2 at 2.55 and 6 at 2.58 Å), 4 Mg (2 at 3.00 and 2 at 3.08 Å) and 2 V at 3.14 Å", "Rh1": "2 V at 2.55 Å, 6 Mg (2 at 2.61 and 4 at 2.69 Å) and 5 Rh (1 at 2.95 and 4 at 3.09 Å)", "Rh2": "3 V at 2.58 Å, 5 Mg at 2.63 to 2.78 Å and 5 Rh (1 at 2.83, 2 at 2.95 and 2 at 3.09 Å)"}, "lowest_mixture_of_other_formulas": [{"formula": "Mg3VRh4", "space_group": "R-3m", "share_of_atoms": 0.889, "formation_energy_eV_per_atom": -0.539, "structure_is_by_analogy": true}, {"formula": "VRh", "space_group": "Cmmm", "share_of_atoms": 0.111, "formation_energy_eV_per_atom": -0.442, "structure_is_from": "the Materials Project"}], "energy_above_that_mixture_meV_per_atom": -25}, "notes_on_the_results": {"notes": ["Learned potentials relaxed some other structures of this formula and put them higher, and DFT didn't calculate them, so one may still be lower. The nearest is in space group P4/mmm, and is estimated to lie about 35 meV per atom higher.", "The relaxed crystal is itself among the listed phases, one built by analogy with a form of Mg₂TiRh₃.", "No lower state came from starting with parallel or opposed spins.", "It has no gap, as the valence and conduction bands overlap, by at least 0.39 eV."]}, "run_times": {"relaxation_and_ground_state": ["The learned potential PET-OMat, first guess at the structure, which DFT may not use (12 atoms): 12 s on 4 vCPUs (AMD EPYC).", "r²SCAN single point, 6 runs (12 atoms): from 10 s (192 k-points, light settings) to 43 s (192 k-points, spin-polarised, light settings) on 4 vCPUs, summing to 2.2 min.", "r²SCAN single point, 5 runs: from 9 s (12 atoms, 540 k-points) to 20 s (24 atoms, 96 k-points, spin-polarised, light settings) on 16 vCPUs, summing to 74 s.", "r²SCAN relaxation, 2 runs (12 atoms): 11 s (540 k-points, 4 steps) and 13 s (216 k-points, 5 steps) on 16 vCPUs (AMD EPYC).", "r²SCAN single point with band energies, 3 runs (12 atoms, 270 k-points): from 6 s (bands at 238 k-points) to 17 s (bands at 706 k-points) on 16 vCPUs (AMD EPYC), summing to 32 s.", "r²SCAN single point with band energies (12 atoms, 270 k-points, bands at 42 k-points): 15 s on 4 vCPUs (AMD EPYC).", "Together these used 45 vCPU-minutes."]}}